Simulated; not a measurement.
{"formula": "Y5Ru2", "space_group": "C2/c", "property": "dilute substitutional solute", "of": {"solute": "Al"}, "method": {"name": "r²SCAN supercell, relaxed in a fixed cell and corrected for its strain", "program": "dft", "known_error": "In pure non-magnetic metals, plain r²SCAN missed 22 measured heats of solution by 0.13 eV on average and up to 0.5, 32 changes of volume by 0.6 Å³ and up to 3.8, with transition metals' the worst, and 18 bindings with a vacancy by 0.07 eV and up to 0.2, and all three heats at saturation were 0.3 to 0.7 eV too high; no compound was checked."}, "notes": ["One atom of Al took the place of one of Y or Ru in a supercell of 56 atoms that repeats every 9.7 Å, and the atoms were relaxed in the fixed cell. Each of four unlike sites was calculated.", "An element's sites are numbered in the order in which the structure lists them."], "structure": {"cell": {"a": 15.847, "b": 6.387, "c": 7.271, "beta": 97.19}, "sites": [["Y", "4e", 0, 0.0766, 0.25], ["Y", "8f", 0.0935, 0.3905, 0.9114], ["Y", "8f", 0.2156, 0.0759, 0.3154], ["Ru", "8f", 0.1113, 0.2164, 0.5767]], "relaxed_in": "r²SCAN", "starting_structure": "a calculated one from the Materials Project"}, "values": {"replaces": "Y", "site": ["Y", "4e", 0, 0.0766, 0.25], "heat_of_solution_from_its_element_eV": -0.3, "chemical_potential_of_the_replaced_atom_for_that_heat_from_its_element_eV": -0.26, "replaces_at_saturation": "Ru", "heat_of_solution_at_saturation_eV": 0.81, "change_of_volume_Å3_per_solute_atom": -17.8}, "ground_state": {"method": "r²SCAN", "program": "dft", "energy_above_hull_meV_per_atom": 0, "magnetic_order": "none"}, "notes_on_the_results": {"notes": ["Its heat of solution on Y1 is −0.30 eV, counted from fcc Al (space group Fm-3m), so dissolving it gives off heat. That is for the growth of the host that favours the solute most, with a chemical potential, counted from the element at 0 K, of −0.26 eV for Y, in equilibrium with solid Y₇Ru₃ (structure by analogy). The heat would be −0.17 eV on Ru, −0.11 eV on Y3 and −0.08 eV on Y2, in the growth that favours each. So those differences needn't be site preferences. The Al prefers the site of Y1 to that of Ru by 0.57 eV where the host is grown poorest in Y, and the site of Ru to that of Y1 by 0.05 eV where it is poorest in Ru. At saturation the heat on Ru is 0.81 eV, with chemical potentials, counted from the elements at 0 K, of −0.98 eV for Al and −0.91 eV for Ru, in equilibrium with solid Y₃Ru from the Materials Project and solid Y₂RuAl₃ (structure by analogy). That heat depends on how stable solid Y₂RuAl₃ really is, for which only a predicted structure was used. The higher the heat at saturation, the less dissolves.", "With the Al on Y1, relaxing moves the nearest atoms: 4 Ru by 0.26 Å inwards on average; 4 Y by 0.16 Å inwards on average. The Al stays on the site, and as nearest neighbours has 4 Ru at 2.68 Å and 4 Y at 3.27 Å. By the cell's stress and the host's bulk modulus, each atom of Al would shrink the crystal by 17.8 Å³, or 68% of a mean atom's volume. For the fixed cell's strain, 0.03 eV has been taken off its energy there. For a large misfit, larger cells changed the heats by up to 0.2 eV in our three tests, and may change them by more. This state has no moments, and no run started with one on the solute.", "On Ru the Al would change the volume by +10.8 Å³, and has 8 Y at 2.95 to 3.38 Å. On Y3 it would change the volume by −13.9 Å³, and has 3 Ru at 2.70 to 2.86 Å. On Y2 it would change the volume by −10.9 Å³, and has 2 Ru at 2.52 Å.", "No site between the atoms was calculated. Each cell was relaxed again after the Al had been pushed 0.3 Å off its place, so that no symmetry could hold it. That gained no more than 0.02 eV. A lower form may still have been missed. Zero-point motion and the entropy of vibrations are left out."]}, "run_times": {"this_property": ["Choice of a supercell: 3 s on 16 vCPUs (AMD EPYC).", "r²SCAN single point, 11 runs: from 60 s (14 atoms, 432 k-points) to 8.4 min (56 atoms, 16 k-points, spin-polarised) on 16 vCPUs, summing to 45 min.", "r²SCAN relaxation in a fixed cell, 12 runs (56 atoms, 16 k-points): from 51 s (4 steps) to 2.5 min (7 steps) on 16 vCPUs, summing to 22 min.", "Together these used 18 vCPU-hours.", "Its runs, timed or not, include those on the perfect crystal, but not any shared ones behind its elements' energies and its competing phases."]}}